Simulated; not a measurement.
{"formula": "NaGaH3BP2O10", "space_group": "C2/c", "property": "effective masses", "method": {"name": "r²SCAN without spin–orbit coupling or phonons, as the bare bands' conductivity masses, averaged over each edge's carriers at 300 K", "program": "The DFT code and BoltzTraP2 26.3.1", "known_error": "We have no test on bands as narrow as its holes', whose masses depend strongly on the functional, and whose real carriers often hop as small polarons, while in our tests the electrons' masses of 12 semiconductors were 8% off HSE06's."}, "notes": ["A carrier's mass is the harmonic mean over directions.", "The distance to the next band is the least at one k-point, among the states within 0.1 eV of the edge.", "Coordinates of k are in the reciprocal axes of the conventional cell.", "The remaining notes are on the crystal's structure and ground state.", "The gap in r²SCAN is typically 20 to 30% too narrow, by our tests."], "caution": "The crystal's structure or ground state is in some doubt; see the notes after the results.", "structure": {"cell": {"a": 10.395, "b": 8.114, "c": 9.074, "beta": 116.5}, "sites": [["Na", "4e", 0, 0.1351, 0.25], ["Ga", "4c", 0.25, 0.25, 0], ["H", "4d", 0.25, 0.25, 0.5], ["H", "8f", -0.0099, 0.3181, 0.9272], ["B", "4e", 0, 0.5298, 0.25], ["P", "8f", 0.2224, 0.0666, 0.6778], ["O", "8f", 0.0621, 0.3703, 0.9013], ["O", "8f", 0.1108, 0.4205, 0.2484], ["O", "8f", 0.1619, 0.1995, 0.5413], ["O", "8f", 0.1719, 0.1064, 0.11], ["O", "8f", 0.1743, 0.0983, 0.8105]], "relaxed_in": "r²SCAN", "starting_structure": "a measured one from the Crystallography Open Database"}, "values": {"electron_mass_mₑ": 0.52, "electron_masses_by_direction_mₑ": {"at 4° from c": 0.46, "along b": 0.48, "at 4° from the normal to the bc plane": 0.67}, "electron_density_of_states_mass_mₑ": 0.52, "effective_density_of_conduction_states_at_300_K_per_cm3": 9.4e+18, "conduction_bottom_at": "Γ", "distance_to_the_next_conduction_band_eV": 2.06, "hole_mass_mₑ": 9.7, "hole_masses_by_direction_mₑ": {"at 2° from the normal to the ab plane": 6.8, "along b": 10, "at 2° from a": 16}, "hole_density_of_states_mass_mₑ": 15, "effective_density_of_valence_states_at_300_K_per_cm3": 1.4e+21, "valence_top_at": "near k = (0.85, 0, −0.28)", "distance_to_the_next_valence_band_eV": 0.0}, "ground_state": {"method": "r²SCAN", "program": "dft", "energy_above_hull_meV_per_atom": 0, "magnetic_order": "none"}, "notes_on_the_results": {"notes": ["The valence band comes within 0.02 eV of its top at Γ too.", "The remaining notes are on the crystal's structure and ground state.", "Learned potentials relaxed some other structures of this formula and put them higher, and DFT didn't calculate them, so one may still be lower."]}, "run_times": {"this_property": ["r²SCAN single point with band energies, 5 runs (36 atoms, 32 k-points): from 9 s (bands at 54 k-points) to 77 s (bands at 320 k-points) on 16 vCPUs, summing to 3.3 min.", "r²SCAN single point with band energies (36 atoms, 32 k-points, bands at 1 k-point): 14 s on 4 vCPUs (AMD EPYC).", "BoltzTraP2, band interpolation and Boltzmann transport (36 atoms, 8 bands, 542 irreducible k-points): 5 s on 4 vCPUs (AMD EPYC).", "Together these used 54 vCPU-minutes."]}}